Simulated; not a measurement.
{"formula": "Ba2UN3", "space_group": "Cmme", "property": "orbital make-up of the electronic states", "method": {"name": "r²SCAN, with Löwdin's projections of the states", "program": "our DFT code", "known_error": "In our tests on 61 crystals, our DFT code and VASP agreed within 0.05 eV on a centre and 1 point on a share nine times in ten, but another choice of orbitals often changes a share by 10 to 60% of itself, and typically moves a centre by 0.1 eV, or by 0.3 for an early metal's d and 0.7 for a metal's p."}, "notes": ["Our DFT code projects the states on free atoms' orbitals, made orthogonal by Löwdin's method, and our own script averages over energy, so counts and shares are approximate.", "A shell's centre is the mean energy of the middle 80% of its filled states, over all its element's atoms, and its marks are the means around their 10% and 90% points. Its count includes its share of the bonds, so a formally empty shell has one too.", "What a shell has below the lowest energy that is counted, as in the 2s bands of N, O and F, is left out, so its count can be short.", "Energies are from the valence-band top, and states are counted down to −12 eV, or −17 for Ba 5p. A shell may have gaps between its marks, so its centre is a mean and needn't be a level. Weight in a distant band can pull a mark far out, and the centre too.", "In reality the 5f states of U are much changed by spin–orbit coupling and by correlation, which are left out, so their figures are only a rough guide.", "The shares of the highest filled and the lowest empty state are means over any states that are degenerate with them. Those within 0.3 eV can differ, since a flatter band nearby can outweigh that state.", "The rest of the states lies in shells that aren't named, such as most elements' outer s, or in no orbital, as between the atoms. Most metals' empty p shells aren't projected on, so their neighbours' counts and shares take in part of that weight.", "The empty d shell of Ba is projected on for the shares, and not for the counts.", "The d shells of Ba and U are wide enough to take in part of the neighbours' states, so their weight in the filled states can be too high.", "These states are calculated without spin–orbit coupling, which would split Ba 5p.", "The remaining notes are on the crystal's structure and ground state.", "A partly filled 5f shell has several states in r²SCAN, and a calculation can end in one that is up to 0.1 eV per atom above the lowest, with another gap and another ranking of the magnetic orders. In our tests against measurement, r²SCAN bound U₂N₃ too strongly, by 0.12 to 0.15 eV per atom, though it had UN's formation energy right.", "The ground state's moments on uranium are the spins alone, without the orbital moments that spin–orbit coupling brings. The real moments on uranium, and their order, may be quite different, or they may vanish.", "r²SCAN puts the filled 5f levels of uranium too high and the empty ones too low, so the real gap may be much wider than r²SCAN's.", "The ground state's two gaps alone don't show whether spin–orbit coupling has inverted the bands.", "With spin–orbit coupling a gap in r²SCAN is usually too narrow, unless the bands are inverted, so it needn't be nearer the real one than the gap without.", "r²SCAN can choose the wrong magnetic order, or give one to a crystal that really has none."], "values": {"filled_shells": {"Ba 5p": {"electrons_per_atom": 5.9, "centre_eV": -13.5, "lower_mark_eV": -14.3, "upper_mark_eV": -12.5}, "U 6d": {"electrons_per_atom": 2.2, "centre_eV": -3.36, "lower_mark_eV": -4.2, "upper_mark_eV": -1.4}, "U 5f": {"electrons_per_atom": 2.8, "centre_eV": -2.01, "lower_mark_eV": -3.5, "upper_mark_eV": -0.5}, "N 2p": {"electrons_per_atom": 4.0, "centre_eV": -2.8, "lower_mark_eV": -3.9, "upper_mark_eV": -1.4}}, "shares_within_0.3_eV_of_the_valence_band_top_percent": {"U 5f": 40, "Ba 5d": 25, "U 6d": 16, "N 2p": 10, "the rest": 9}, "shares_within_0.3_eV_of_the_conduction_band_bottom_percent": {"U 5f": 44, "Ba 5d": 22, "U 6d": 18, "N 2p": 5, "the rest": 11}, "shares_of_the_highest_filled_state_percent": {"U 5f": 41, "Ba 5d": 24, "U 6d": 15, "N 2p": 12, "the rest": 7}, "shares_of_the_lowest_empty_state_percent": {"U 5f": 41, "U 6d": 30, "Ba 5d": 16, "N 2p": 4, "the rest": 9}}, "structure": {"cell": {"a": 6.174, "b": 13.693, "c": 6.047}, "sites": [["Ba", "8m", 0, 0.0981, 0.2392], ["U", "4g", 0, 0.25, 0.7507], ["N", "4e", 0.25, 0.25, 0], ["N", "8m", 0, 0.1061, 0.7305]], "relaxed_in": "r²SCAN", "starting_structure": "a calculated one from the Alexandria database"}, "ground_state": {"method": "r²SCAN", "program": "our DFT code", "energy_above_hull_meV_per_atom": 37, "magnetic_order": "antiferromagnetic"}, "notes_on_the_results": {"notes": ["The highest energy at which Ba 5p holds most of the states is −12.81 eV, and the next band begins 0.05 eV above that."]}, "run_times": {"this_property": ["Our DFT code, r²SCAN single point with density of states, 2 runs (24 atoms, 75 k-points, 324-point k-mesh for the density of states, spin-polarised): 40 s to 1.9 min each on 16 vCPUs.", "Of these, the runs added for the analysis of the shells (methods run: r²SCAN) used 11 vCPU-minutes.", "Of these, the runs added for the analysis of the band edges (methods run: r²SCAN) used 30 vCPU-minutes.", "A calculation may also rest on runs that weren't added for it."]}}